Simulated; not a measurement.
{"formula": "Cs2ThIBr5", "space_group": "I4mm", "property": "relaxed structure and formation energy", "method": {"name": "r²SCAN+rVV10", "program": "our DFT code"}, "notes": ["A learned potential took the relaxation's first steps, and DFT finished it. No distortion of lower symmetry was looked for, except any that an order of spins or orbitals brings, so the crystal may be unstable against one.", "The values with spin–orbit coupling rest on a further run, with no atom moved. All the others leave it out. In our tests on ThN and ThTe, the coupling raised the formation energy by 0.01 eV per atom in our DFT code, but by 0.06 and 0.03 in VASP.", "The hull is built from a list of measured and predicted phases of these elements, in the same method. Most of those were relaxed by a learned potential and then loosely by DFT, which in a few left the potential's cell as it was.", "In our tests the cohesive energies of Th to Cm missed by up to 1 eV per atom.", "A label such as Br1 counts that element's sites, in the structure's order.", "The formation energy is relative to bcc Cs, fcc Th, solid I₂ and solid Br₂.", "Our list of phases has no other structure of this formula, so none was compared.", "Thorium has no stable isotope, so this crystal is radioactive.", "The gap of a halide in r²SCAN+rVV10 is typically 25 to 35% too narrow, by our tests.", "With spin–orbit coupling a gap in r²SCAN+rVV10 is usually too narrow, so it needn't be nearer the real one than the gap without."], "values": {"formation_energy_eV_per_atom": -2.004, "energy_above_hull_meV_per_atom": 8, "cohesive_energy_eV_per_atom": 3.87, "band_gap_eV": 4.0, "gap_is_direct": true, "least_direct_gap_eV": 4.0, "density_g_per_cm3": 4.74, "volume_Å3_per_atom": 39.86, "magnetic_order": "none", "formation_energy_with_spin_orbit_eV_per_atom": -2.001, "band_gap_with_spin_orbit_eV": 3.73, "least_direct_gap_with_spin_orbit_eV": 3.73, "dimensions_of_bonding": 3, "is_polar": true, "nearest_neighbours_Å": {"Th–Br": 2.83, "Th–I": 3.07, "Cs–Br": 3.96}, "neighbours": {"Cs": "10 Br (4 at 3.96, 2 at 3.97 and 4 at 4.03 Å) and 2 I at 3.97 Å [CsBr₁₀I₂ cuboctahedron]", "Th": "5 Br at 2.83 Å and 1 I at 3.07 Å [ThBr₅I octahedron]", "I": "1 Th at 3.07 Å and 4 Cs at 3.97 Å", "Br1": "1 Th at 2.83 Å and 4 Cs at 3.97 Å", "Br2": "1 Th at 2.83 Å and 4 Cs (2 at 3.96 and 2 at 4.03 Å)"}, "lowest_mixture_of_other_formulas": [{"formula": "Cs2ThBr6", "space_group": "P-3m1", "share_of_atoms": 0.833, "formation_energy_eV_per_atom": -2.087, "structure_is_by_analogy": true}, {"formula": "Cs2ThI6", "space_group": "Fm-3m", "share_of_atoms": 0.167, "formation_energy_eV_per_atom": -1.638, "structure_is_from": "OQMD"}], "energy_above_that_mixture_meV_per_atom": 8}, "structure": {"cell": {"a": 7.937, "c": 11.389}, "sites": [["Cs", "4b", 0, 0.5, 0], ["Th", "2a", 0, 0, 0.2481], ["I", "2a", 0, 0, 0.5178], ["Br", "2a", 0, 0, -0.0007], ["Br", "8c", 0.2518, 0.2518, 0.2543]], "relaxed_in": "r²SCAN+rVV10", "before_relaxation": {"source": "a calculated one from the Alexandria database", "space_group": "I4mm", "cell": {"a": 8.268, "c": 11.794}, "sites": [["Cs", "4b", 0, 0.5, 0], ["Th", "2a", 0, 0, 0.2504], ["I", "2a", 0, 0, 0.5134], ["Br", "2a", 0, 0, 0.0091], ["Br", "8c", 0.2431, 0.2431, 0.2545]]}}, "notes_on_the_results": {"notes": ["No moments survive from a start with parallel spins.", "The band gap is direct, at Γ."], "on_the_method": {"known_error": "On compounds with a large volume per atom in our tests, it missed measured formation enthalpies by 0.06 eV per atom and volumes by 1.7% on average. Its competing phases and elements may have used any of our builds. Put on one zero, their energies agreed within 0.13 meV per atom in nine of ten, but about one magnetic run in fifty ended in another state."}}, "run_times": {"relaxation_and_ground_state": ["The learned potential PET-MAD, first guess at the structure, which DFT may not use (9 atoms): 12 s on 4 vCPUs (AMD EPYC).", "Our DFT code, r²SCAN+rVV10 single point, 2 runs (9 atoms): 12 s (16 k-points) and 22 s (3×3×3 k-mesh, spin-polarised) on 4 vCPUs (Intel Xeon).", "Our DFT code, r²SCAN+rVV10 relaxation (9 atoms, 3×3×3 k-mesh, 6 steps): 25 s on 4 vCPUs (Intel Xeon).", "Our DFT code, r²SCAN+rVV10 relaxation (9 atoms, 5×5×5 k-mesh, 2 steps): 5 s on 16 vCPUs (AMD EPYC).", "Our DFT code, r²SCAN+rVV10 single point with band energies, 2 runs (9 atoms, 3×3×3 k-mesh): 20 s (bands at 29 k-points) and 23 s (bands at 3 k-points) on 4 vCPUs (Intel Xeon).", "Our DFT code, r²SCAN+rVV10+SOC single point with band energies, 2 runs (9 atoms, 16 k-points): 5 s (bands at 9 k-points) and 8 s (with a search for the band edges over many further k-points) on 16 vCPUs (AMD EPYC).", "Together these used 12 vCPU-minutes."]}}